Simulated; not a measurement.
{"formula": "OsO4", "space_group": "C2/c", "property": "a calculation that gave no result", "of": "the cohesive energy, and the share of it that comes from correlation", "method": {"name": "AFQMC on cohesion, starting from the crystal as relaxed in r²SCAN+rVV10", "program": "Our DFT code; VASP 6.6.1", "in_general": "Auxiliary-field quantum Monte Carlo (AFQMC), without a constraint, in a supercell of up to 168 electrons, carried to the infinite crystal by Hartree–Fock and the random-phase approximation (RPA). It leaves out vibrations and spin–orbit coupling. Our DFT code does the random walk, with harder atomic datasets than a ground state's, at their own cutoff. VASP gives Hartree–Fock and the RPA. Our own scripts choose the supercells, extrapolate in the basis and the k-mesh, and add the parts.", "caveats": ["An early structure has it in C2. This is the later one, in C2/c."]}, "notes": ["Its times may leave out other runs that it had begun."], "structure": {"cell": {"a": 9.172, "b": 4.332, "c": 8.329, "beta": 116.58}, "sites": [["Os", "4e", 0, 0.2453, 0.25], ["O", "8f", 0.1186, 0.0182, 0.4267], ["O", "8f", 0.1199, 0.4722, 0.1921]], "relaxed_in": "r²SCAN+rVV10", "starting_structure": "a calculated one from the Materials Project"}, "notes_on_the_results": {"notes": ["Our DFT code calculated the energy by auxiliary-field quantum Monte Carlo (AFQMC) for the structure that r²SCAN+rVV10 relaxed, in a supercell of 10 atoms at one k-point, with a basis made from PBEsol's orbitals. VASP carried it to the infinite crystal by the random-phase approximation (RPA) on Hartree–Fock orbitals. There is no value, since the walk, which has no constraint, lost its mean phase in this supercell, so that its energy may be off by more than its error. Its energies give a cohesive energy of 4.81 ± 0.14 eV per atom, which is too unsure to count as a value. On the same structure, Hartree–Fock gives 1.00 eV per atom, and with the RPA's correlation on its orbitals it gives 3.90."]}, "run_times": {"this_calculation": ["Our DFT code, PBEsol ground state (10 atoms, 24 k-points): 4 s on 4 vCPUs (Intel Xeon).", "Our DFT code, free-projection AFQMC energy with its PBEsol orbitals, 2 runs (10 atoms, 1 k-point, 64 correlated electrons): 6.5 min (208 orbitals, statistical error of 3.7 meV per atom) and 38 min (384 orbitals, statistical error of 2.8 meV per atom) on 32 vCPUs (AMD EPYC)."]}}